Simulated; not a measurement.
{"formula": "C10H11F4N3O6", "space_group": "C2", "property": "Bader charges", "method": {"name": "r²SCAN+rVV10, with Bader's analysis of the density", "program": "our DFT code", "known_error": "In our tests on over 100 crystals, our DFT code's and VASP's mean charges of an element differed by 0.01 e in the median, and by about 0.3 e at most, in perchlorates, where our DFT code's match a calculation with all the electrons."}, "notes": ["Sites are numbered by element in the order of the structure's list, and are given only where an element's atoms differ by 0.05 e or more.", "A Bader charge is not an oxidation state: in a salt it's usually smaller, and in an alloy it also counts how the atoms share the space.", "Our own script averages the atoms' charges, and gives any maximum of the density on a bond between two like atoms of a non-metal or metalloid to those atoms.", "The remaining notes are on the crystal's structure and ground state.", "In a crystal of molecules, the gap in r²SCAN+rVV10 was typically 35 to 45% narrower than by G₀W₀ in our tests."], "structure": {"cell": {"a": 21.713, "b": 5.029, "c": 15.419, "beta": 132.78}, "sites": [["C", "4c", 0.0163, 0, 0.2142], ["C", "4c", 0.0287, 0.2034, 0.7691], ["C", "4c", 0.0994, 0.1122, 0.2567], ["C", "4c", 0.1084, 0.6606, 0.5934], ["C", "4c", 0.1536, 0.9025, 0.2599], ["C", "4c", 0.164, 0.8671, 0.6477], ["C", "4c", 0.1659, 0.6879, 0.5184], ["C", "4c", 0.1887, 0.0592, 0.74], ["C", "4c", 0.2181, 0.7039, 0.8799], ["C", "4c", 0.2508, 0.9485, 0.8656], ["H", "4c", 0.0691, 0.5827, 0.6066], ["H", "4c", 0.0719, 0.408, 0.4516], ["H", "4c", 0.1178, 0.5647, 0.8383], ["H", "4c", 0.1236, 0.3554, 0.0013], ["H", "4c", 0.1331, 0.1215, 0.723], ["H", "4c", 0.146, 0.5545, 0.109], ["H", "4c", 0.1639, 0.2221, 0.1295], ["H", "4c", 0.1793, 0.6576, 0.4634], ["H", "4c", 0.2165, 0.2352, 0.737], ["H", "4c", 0.2425, 0.0229, 0.6212], ["H", "4c", 0.2399, 0.602, 0.0765], ["O", "4c", 0.0054, 0.2145, 0.6702], ["O", "4c", 0.0834, 0.3431, 0.8585], ["O", "4c", 0.1392, 0.7304, 0.8261], ["O", "4c", 0.149, 0.9007, 0.1747], ["O", "4c", 0.196, 0.7573, 0.3493], ["O", "4c", 0.2379, 1.0106, 0.0643], ["N", "4c", 0.1111, 0.5528, 0.5138], ["N", "4c", 0.1651, 0.3909, 0.0921], ["N", "4c", 0.1991, 0.8769, 0.5995], ["F", "4c", 0.0326, 0.9304, 0.9009], ["F", "4c", 0.034, 0.7756, 0.2762], ["F", "4c", 0.0794, 0.3187, 0.1846], ["F", "4c", 0.1446, 0.2138, 0.3676]], "relaxed_in": "r²SCAN+rVV10", "starting_structure": "a measured one from the Crystallography Open Database"}, "values": {"mean_charges_e": {"C": 1.0, "H": 0.37, "O": -1.25, "N": -1.3, "F": -0.67}, "charges_of_unlike_sites_e": {"C1": 1.22, "C2": 1.84, "C3": 1.18, "C4": 0.4, "C5": 1.83, "C6": 0.41, "C7": 1.12, "C8": 0.03, "C9": 1.73, "C10": 0.29, "H1": 0.14, "H2": 0.56, "H3": 0.66, "H4": 0.53, "H5": 0.11, "H6": 0.5, "H7": 0.51, "H8": 0.24, "H9": 0.07, "H10": 0.57, "H11": 0.16, "N1": -1.36, "N2": -1.16, "N3": -1.38}, "mean_basin_volumes_Å3": {"C": 6.4, "H": 3.5, "O": 16.4, "N": 13.8, "F": 14.3}}, "ground_state": {"method": "r²SCAN+rVV10", "program": "our DFT code", "energy_above_hull_meV_per_atom": 208, "magnetic_order": "none"}, "notes_on_the_results": {"notes": ["The basins leave out 3% of the cell, where the density is under 0.001 electrons per bohr³."]}, "run_times": {"this_property": ["Our DFT code, r²SCAN+rVV10 single point with Bader charges (68 atoms, 81 k-points): 59 s on 16 vCPUs (AMD EPYC)."]}}